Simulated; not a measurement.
{"material": "amorphous SiO₂/largely crystalline HfO₂ with an oxide layer of 75% Po and 25% In", "family": "dipole layers between amorphous silica and largely crystalline hafnia", "design": {"dopant": "Po", "codopant": "In", "share": 25}, "added_cations_1e14_per_cm2": {"In": 1.81, "Po": 5.44}, "method": "Learned potentials made this structure. NEP89 quenched the two films, and PET-MAD relaxed them, and then, with every mass set to 25 u, melted the middle of the stack at 5000 K, held it at 3200 K for 4.5 ps, cooled it to 1400 K in 9 ps and then to 100 K, and relaxed it. r²SCAN at 500 eV (PAW, Γ point, dipole correction) then relaxed it for up to 12 steps, towards 0.12 eV/Å. Atoms tagged 0 stayed where the potentials put them, and those tagged 2 moved as one body. The undoped stacks' and crystalline oxides' values were calculated beforehand in the DFT code, with the same PAW files. A threshold shift is the vacuum step of a blank, which is the same stack with a layer of HfO₂, less this stack's.", "check_against_measurements": "This method missed its check: for six elements, differences between mean shifts were 0.32 V off, where 0.25 was allowed and predicting no change gives 0.44. That supports a large change's direction, and not its size. The other quantities are unchecked. No measured shift was compared for In. No measured shift was compared for Po.", "limits": "There is no silicon channel, gate metal or fixed charge, and the layer was put at the interface by hand. The potentials have no explicit long-range electrostatics. PET-MAD's energies favour large dipoles more than r²SCAN's do, so it probably exaggerates differences between layers. The slab's free faces can set its gap. The melt's height is fixed by an assumed volume for each oxide, which the added thickness mostly repeats.", "note": "This is one small glass. Its step scatters from glass to glass by 0.6 to 1.2 V, depending on the layer, so only the mean of many is a prediction. A state's shares are as the DFT code divides it among the atoms, and another division would give other shares.", "zero_of_the_shifts": "The blank only adds HfO₂ to HfO₂, which should shift nothing, yet its vacuum step lies 0.26 ± 0.05 V from that of the stack with no layer, for an unknown cause. So the zero of these shifts is unsure by about that much, and those from the blank were mostly more negative than the measured ones.", "threshold_shift_of_all_cells_V": {"mean": -0.716, "standard_error": 0.068, "cells": 125, "mean_from_the_stack_with_no_layer": -0.455}, "r2SCAN": {"vacuum_step_hafnia_less_silica_eV": -0.816, "slab_gap_eV": 3.491, "highest_filled_state_shares": {"Si": 0.0, "O": 0.95, "Hf": 0.05, "Po": 0.0, "In": 0.0}, "lowest_empty_state_shares": {"Si": 0.03, "O": 0.5, "Hf": 0.03, "Po": 0.37, "In": 0.08}, "threshold_shift_V": -0.811, "largest_force_left_eV_per_angstrom": 0.182, "dopants": {"In": {"effective_coordination_number": 4.39, "oxygen_bond_angstrom": 2.094, "share_of_its_oxygens_on_Si": 0.44, "share_of_its_oxygens_on_Hf": 0.11}, "Po": {"effective_coordination_number": 3.76, "oxygen_bond_angstrom": 2.077, "share_of_its_oxygens_on_Si": 0.17, "share_of_its_oxygens_on_Hf": 0.57}}, "Si_O_Si_bridges": 45, "oxygens_on_one_Si": 6, "O_O_bonds": 0}, "structure_from_the_learned_potentials": {"cell_angstrom": [10.5, 10.5, 30.0], "elements": "Si Si O O Si O O Si O Si Si Si O O O O Si Si O O O O Si O O O O O Si O Si O O O O O Si O Si O Si O O O O O O O O O Si O Si Si Si Si O Si O O O O O Si Si O O O O O O Si O O O O O O Hf O O O O O Hf O O Hf O Hf O O Hf O O O Hf Hf O Hf Hf O O Hf O O O O Hf Hf O Hf Hf Hf O O O O Hf O O O O O O O Hf O Hf Hf O O Hf O O O O Hf Hf Hf O Hf O O O O O O O O Po O O Po In Po Po O O Po O O O In Po O O", "tags": "10011110111001011101001010100101101010011100011111101000111000010011101011221221211222222111112112122221121222212121111222111111212221212121112211111111111111111111111", "positions_angstrom": [[6.738, 3.783, 12.416], [10.06, 7.42, 6.56], [2.42, 7.739, 7.698], [3.802, 8.084, 9.979], [10.392, 10.066, 13.424], [0.777, 3.336, 9.835], [6.848, 6.258, 10.205], [6.4, 3.985, 7.106], [5.988, 0.352, 11.228], [2.352, 1.146, 12.348], [8.67, 1.649, 12.056], [7.18, 6.887, 6.253], [9.618, 8.591, 7.612], [3.828, 0.708, 12.753], [2.889, 2.609, 8.622], [0.764, 9.297, 9.897], [0.756, 3.347, 11.447], [7.63, 4.926, 9.784], [6.654, 5.325, 6.164], [0.628, 6.921, 10.483], [2.307, 5.9, 5.902], [6.117, 7.909, 5.523], [4.06, 4.8, 11.94], [0.992, 3.598, 7.096], [3.886, 4.366, 10.348], [8.722, 7.001, 5.694], [9.053, 6.607, 12.03], [6.251, 1.048, 8.67], [8.091, 9.01, 7.976], [5.124, 3.684, 12.435], [3.432, 8.661, 8.548], [2.083, 0.688, 10.835], [1.249, 0.473, 13.373], [0.709, 1.144, 8.544], [7.223, 3.76, 10.855], [4.889, 4.062, 7.676], [10.062, 5.854, 11.045], [2.571, 5.163, 8.377], [4.986, 8.916, 6.148], [2.383, 8.171, 12.015], [1.554, 0.109, 9.44], [10.475, 8.884, 12.296], [0.806, 8.001, 5.656], [0.138, 6.085, 7.32], [6.625, 2.439, 6.525], [6.019, 0.068, 14.027], [8.281, 1.212, 10.56], [7.167, 5.059, 13.244], [9.988, 2.529, 11.98], [9.25, 5.138, 9.87], [3.915, 7.856, 11.557], [2.778, 10.134, 8.541], [0.981, 8.32, 11.158], [1.266, 2.675, 8.431], [3.678, 4.028, 8.742], [6.469, 0.862, 7.045], [6.365, 0.748, 16.99], [5.26, 10.431, 12.632], [7.472, 2.381, 12.91], [7.447, 4.266, 8.305], [7.717, 10.283, 6.989], [4.834, 8.659, 7.754], [3.55, 8.438, 5.461], [7.005, 0.397, 9.972], [1.484, 5.181, 7.151], [7.299, 7.582, 7.739], [2.045, 2.739, 12.244], [7.68, 9.486, 9.479], [2.476, 0.89, 20.852], [5.354, 0.035, 6.12], [4.978, 8.829, 12.288], [2.321, 7.546, 6.083], [4.135, 4.988, 16.405], [0.497, 4.853, 11.921], [3.598, 4.327, 24.488], [6.043, 7.821, 24.535], [10.27, 7.718, 20.456], [6.363, 6.07, 22.723], [7.48, 0.822, 23.003], [10.429, 5.81, 18.63], [3.642, 6.066, 22.527], [4.938, 7.907, 20.591], [2.455, 7.886, 20.751], [8.896, 9.569, 22.526], [7.48, 4.321, 23.009], [8.85, 7.822, 24.484], [3.596, 0.822, 24.478], [2.231, 7.819, 23.005], [6.038, 0.817, 24.528], [3.796, 2.57, 20.377], [2.6, 5.861, 18.96], [2.498, 2.591, 18.804], [9.098, 9.558, 20.383], [7.716, 4.339, 20.91], [8.844, 0.824, 24.48], [10.231, 0.807, 20.627], [6.342, 7.948, 19.087], [10.144, 6.069, 24.112], [7.741, 7.676, 20.713], [2.231, 4.321, 23.009], [4.896, 9.567, 24.107], [6.362, 2.572, 22.721], [1.116, 9.57, 22.725], [9.11, 2.54, 20.442], [3.034, 5.074, 13.159], [6.042, 4.316, 24.539], [3.113, 7.772, 16.661], [8.89, 2.575, 22.527], [4.893, 6.068, 24.115], [2.228, 0.821, 23.008], [3.641, 2.577, 22.529], [9.13, 5.976, 20.339], [7.483, 7.819, 23.009], [6.51, 0.792, 19.039], [1.112, 6.069, 22.718], [5.887, 2.898, 15.321], [10.126, 9.266, 14.794], [4.989, 4.234, 20.74], [1.112, 0.904, 19.089], [8.848, 4.327, 24.485], [3.644, 9.567, 22.523], [1.111, 2.57, 22.718], [7.734, 0.788, 20.865], [7.992, 5.425, 18.602], [7.635, 7.956, 13.79], [2.471, 4.233, 20.896], [1.25, 4.281, 19.208], [0.799, 0.948, 17.057], [10.143, 9.569, 24.114], [3.943, 6.044, 20.408], [0.793, 7.817, 24.535], [0.787, 0.821, 24.536], [4.893, 2.57, 24.114], [10.439, 2.658, 18.924], [0.791, 4.317, 24.535], [10.28, 4.351, 20.721], [3.6, 7.82, 24.477], [3.86, 9.675, 20.373], [10.142, 2.57, 24.112], [9.276, 4.829, 17.111], [6.211, 7.743, 17.054], [6.433, 4.235, 19.32], [6.367, 9.568, 22.715], [8.89, 6.072, 22.526], [10.472, 9.62, 18.836], [4.602, 7.321, 14.572], [0.791, 4.168, 16.874], [2.778, 2.32, 15.507], [8.752, 3.134, 16.205], [9.079, 0.437, 13.057], [1.298, 7.942, 18.951], [5.029, 0.908, 20.48], [7.662, 2.544, 18.995], [7.289, 1.542, 15.363], [4.314, 2.95, 16.658], [9.452, 7.274, 14.17], [4.825, 8.771, 16.093], [7.697, 9.594, 18.945], [5.157, 9.596, 18.737], [3.063, 6.09, 15.188], [5.5, 6.028, 19.052], [4.624, 6.404, 11.807], [8.999, 6.311, 15.934], [6.879, 6.827, 12.199], [0.789, 2.399, 15.738], [2.499, 9.761, 18.88], [5.131, 2.753, 18.586]]}, "structure_after_r2SCAN": {"cell_angstrom": [10.5, 10.5, 30.0], "elements": "Si Si O O Si O O Si O Si Si Si O O O O Si Si O O O O Si O O O O O Si O Si O O O O O Si O Si O Si O O O O O O O O O Si O Si Si Si Si O Si O O O O O Si Si O O O O O O Si O O O O O O Hf O O O O O Hf O O Hf O Hf O O Hf O O O Hf Hf O Hf Hf O O Hf O O O O Hf Hf O Hf Hf Hf O O O O Hf O O O O O O O Hf O Hf Hf O O Hf O O O O Hf Hf Hf O Hf O O O O O O O O Po O O Po In Po Po O O Po O O O In Po O O", "tags": "10011110111001011101001010100101101010011100011111101000111000010011101011221221211222222111112112122221121222212121111222111111212221212121112211111111111111111111111", "positions_angstrom": [[6.803, 3.793, 12.461], [10.06, 7.42, 6.56], [2.42, 7.739, 7.698], [3.775, 8.079, 9.985], [10.27, 9.86, 13.354], [0.764, 3.338, 9.846], [6.719, 6.177, 10.155], [6.4, 3.985, 7.106], [5.748, 0.248, 11.097], [2.175, 1.036, 12.372], [8.581, 1.538, 12.158], [7.18, 6.887, 6.253], [9.618, 8.591, 7.612], [3.678, 0.647, 12.736], [2.889, 2.609, 8.622], [0.78, 9.151, 9.716], [0.636, 3.275, 11.457], [7.588, 4.886, 9.783], [6.654, 5.325, 6.164], [0.65, 6.786, 10.484], [2.307, 5.9, 5.902], [6.117, 7.909, 5.523], [4.046, 4.759, 11.9], [0.992, 3.598, 7.096], [3.934, 4.291, 10.334], [8.722, 7.001, 5.694], [8.96, 6.714, 11.888], [6.251, 1.048, 8.67], [8.091, 9.01, 7.976], [5.186, 3.789, 12.508], [3.432, 8.661, 8.548], [1.905, 0.559, 10.862], [1.115, 0.292, 13.387], [0.709, 1.144, 8.544], [7.257, 3.729, 10.89], [4.889, 4.062, 7.676], [9.976, 5.828, 11.023], [2.571, 5.163, 8.377], [4.986, 8.916, 6.148], [2.266, 8.129, 11.98], [1.505, 0.045, 9.403], [10.335, 8.911, 12.054], [0.806, 8.001, 5.656], [0.138, 6.085, 7.32], [6.625, 2.439, 6.525], [5.944, 0.055, 13.853], [8.126, 1.08, 10.696], [7.32, 5.094, 13.217], [9.922, 2.347, 11.934], [9.194, 5.146, 9.817], [3.799, 7.807, 11.564], [2.778, 10.134, 8.541], [0.907, 8.256, 11.049], [1.266, 2.675, 8.431], [3.678, 4.028, 8.742], [6.469, 0.862, 7.045], [5.819, 0.267, 16.787], [5.091, 10.377, 12.539], [7.454, 2.373, 12.998], [7.447, 4.266, 8.305], [7.717, 10.283, 6.989], [4.834, 8.659, 7.754], [3.55, 8.438, 5.461], [6.901, 0.324, 9.974], [1.484, 5.181, 7.151], [7.299, 7.582, 7.739], [1.897, 2.63, 12.265], [7.628, 9.445, 9.473], [1.823, 0.33, 20.632], [5.354, 0.035, 6.12], [4.85, 8.76, 12.327], [2.321, 7.546, 6.083], [3.853, 4.636, 16.057], [0.226, 4.745, 11.986], [2.922, 3.772, 24.27], [5.367, 7.266, 24.317], [9.624, 7.213, 20.266], [5.687, 5.514, 22.505], [6.804, 0.266, 22.785], [9.829, 5.331, 18.52], [2.966, 5.511, 22.309], [4.298, 7.386, 20.369], [1.808, 7.345, 20.538], [8.22, 9.014, 22.308], [6.804, 3.765, 22.791], [8.174, 7.267, 24.266], [2.921, 0.267, 24.26], [1.555, 7.263, 22.787], [5.362, 0.262, 24.31], [3.162, 2.03, 20.181], [1.957, 5.348, 18.764], [1.85, 2.057, 18.647], [8.48, 9.033, 20.165], [7.073, 3.799, 20.684], [8.168, 0.268, 24.262], [9.593, 0.282, 20.407], [5.72, 7.377, 18.9], [9.468, 5.514, 23.894], [7.085, 7.098, 20.498], [1.555, 3.766, 22.791], [4.22, 9.012, 23.889], [5.686, 2.016, 22.503], [0.44, 9.015, 22.507], [8.469, 2.011, 20.221], [2.86, 4.937, 12.957], [5.366, 3.761, 24.321], [2.581, 7.265, 16.654], [8.214, 2.019, 22.309], [4.218, 5.513, 23.897], [1.552, 0.266, 22.79], [2.965, 2.022, 22.311], [8.493, 5.455, 20.176], [6.807, 7.264, 22.791], [5.879, 0.258, 18.846], [0.436, 5.514, 22.5], [5.702, 2.649, 15.359], [10.051, 8.9, 14.629], [4.363, 3.692, 20.525], [0.476, 0.364, 18.856], [8.172, 3.772, 24.267], [2.968, 9.012, 22.305], [0.435, 2.015, 22.5], [7.086, 0.265, 20.634], [7.373, 4.936, 18.38], [7.434, 7.889, 13.751], [1.848, 3.706, 20.693], [0.628, 3.737, 19.036], [0.311, 0.532, 16.787], [9.467, 9.014, 23.896], [3.303, 5.508, 20.206], [0.117, 7.262, 24.317], [0.111, 0.266, 24.318], [4.217, 2.015, 23.896], [9.79, 2.134, 18.691], [0.115, 3.762, 24.317], [9.637, 3.801, 20.53], [2.924, 7.265, 24.259], [3.182, 9.132, 20.155], [9.466, 2.015, 23.894], [8.767, 4.512, 16.935], [5.632, 7.277, 16.848], [5.807, 3.715, 19.102], [5.691, 9.013, 22.497], [8.214, 5.516, 22.308], [9.82, 9.101, 18.592], [3.994, 7.133, 14.456], [0.326, 3.798, 16.775], [2.313, 2.056, 15.316], [8.443, 2.807, 15.973], [8.972, 0.336, 13.188], [0.653, 7.387, 18.744], [4.374, 0.354, 20.24], [7.029, 2.008, 18.754], [6.97, 1.17, 15.368], [3.917, 2.584, 16.381], [9.164, 7.013, 14.119], [4.188, 8.408, 16.154], [7.042, 9.048, 18.763], [4.49, 9.042, 18.466], [2.644, 5.731, 15.012], [4.853, 5.49, 18.838], [4.546, 6.369, 11.788], [8.723, 6.137, 15.907], [6.76, 6.826, 12.097], [0.329, 2.091, 15.604], [1.85, 9.214, 18.651], [4.494, 2.25, 18.372]]}, "run_times": ["melt and quench of 2 cells with the learned potential PET-MAD, 64 runs (167 atoms): 2,156 to 4,934 s each on 4 vCPUs (AMD EPYC, Intel Xeon).", "r²SCAN relaxation, 125 runs (167 atoms): 555 to 2,486 s each on 16 vCPUs (AMD EPYC, Intel Xeon).", "HSE06 single point, 4 runs (167 atoms): 668 to 1,699 s each on 16 vCPUs (AMD EPYC, Intel Xeon)."]}